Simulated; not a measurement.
{"formula": "Ti9SnO20", "space_group": "C2/m", "property": "pair of antisites", "of": {"defect": "Sn and Ti on each other's sites", "charge": 0}, "method": {"name": "r²SCAN supercell, relaxed in a fixed cell", "program": "dft", "known_error": "It wasn't checked against measurement; in our tests larger cells changed it by up to 0.52 eV, and may change it by more where the two atoms aren't neighbours or leave their sites."}, "notes": ["Two nearby atoms of unlike elements, from among Sn and Ti, were exchanged in a supercell of 120 atoms that repeats every 10.1 Å, and all atoms were relaxed in the fixed cell.", "Only the neutral defect was calculated, though in a crystal with a gap a charged one may cost less.", "An element's sites are numbered in the order in which the structure lists them.", "The values leave out spin–orbit coupling.", "The remaining notes are on the crystal's structure and ground state.", "The gap in r²SCAN is typically 20 to 30% too narrow, by our tests."], "structure": {"cell": {"a": 13.591, "b": 6.521, "c": 7.188, "beta": 94.26}, "sites": [["Ti", "2a", 0, 0, 0], ["Ti", "4i", 0.2007, 0, 0.189], ["Ti", "4i", 0.2067, 0, 0.6928], ["Ti", "4i", 0.4005, 0, 0.4037], ["Ti", "4i", 0.3999, 0, 0.906], ["Sn", "2c", 0, 0, 0.5], ["O", "4g", 0, 0.3058, 0], ["O", "4i", 0.0625, 0, 0.2503], ["O", "4i", 0.139, 0, 0.9441], ["O", "4i", 0.2603, 0, 0.4545], ["O", "4i", 0.3383, 0, 0.1401], ["O", "4i", 0.4611, 0, 0.6543], ["O", "8j", 0.1054, 0.201, 0.6063], ["O", "8j", 0.1989, 0.3051, 0.1995]], "relaxed_in": "r²SCAN", "starting_structure": "a calculated one from the Materials Project"}, "values": {"energy_to_exchange_two_nearby_atoms_eV": -0.07}, "ground_state": {"method": "r²SCAN", "program": "dft", "energy_above_hull_meV_per_atom": 23, "magnetic_order": "none"}, "notes_on_the_results": {"notes": ["The cheapest pair is Sn–Ti2 (3.65 Å), whose exchange takes −0.07 eV. Since that is below zero, the crystal is lower with some atoms exchanged than in this order.", "The mean distance to the atoms that were nearest to each site goes from 2.05 to 1.96 Å with Ti on Sn's site (6 O) and from 1.96 to 2.04 Å with Sn on Ti2's site (6 O).", "The crystal's gap in r²SCAN is 2.27 eV, and the swap leaves no level deep in it, and no free electrons or holes.", "A learned potential (PET-OMat) gave DFT its first guesses, and found no other low minimum by pushing the atoms around this pair, leaving aside any in which it goes back. Also relaxed: Sn–Ti4 (3.58 Å), at the same energy; Sn–Ti1 (3.59 Å), at the same energy; Sn–Ti3 (3.04 Å), 0.05 eV higher; Sn–Ti5 (4.65 Å), 0.05 eV higher."]}, "run_times": {"this_property": ["The learned potential PET-OMat, relaxations of a supercell with an antisite pair (120 atoms, 5 defect positions): 59 s on 16 vCPUs (Intel Xeon).", "r²SCAN relaxation in a fixed cell, 6 runs (120 atoms, 6 k-points): from 43 s (5 steps) to 1.9 min (7 steps) on 16 vCPUs (Intel Xeon), summing to 7.5 min.", "r²SCAN single point, 16 runs (120 atoms): from 51 s (12 k-points) to 2.2 min (6 k-points, spin-polarised) on 16 vCPUs (Intel Xeon), summing to 24 min.", "r²SCAN single point, 2 runs (30 atoms): 11 s (24 k-points) and 88 s (48 k-points) on 4 vCPUs.", "Together these used 8.8 vCPU-hours.", "Its runs, timed or not, include those on the perfect crystal."]}}